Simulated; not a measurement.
{"formula": "Ca2Rh3P3", "space_group": "Pmmn", "property": "electric field gradients and quadrupole couplings", "method": {"name": "r²SCAN", "program": "dft", "known_error": "In our tests on 74 crystals, 83 quadrupole couplings of various elements lay typically 10% from the measured ones, and within 25% four times in five, though small ones can be far off."}, "notes": ["The gradients are for atoms at rest. Vzz is the tensor's principal value of largest size. A coupling is the size of eQVzz/h, for the isotope's tabulated quadrupole moment Q (Stone, IAEA, INDC(NDS)-0833, 2021). A site's number counts its element's sites in the structure's order."], "caution": "Some of these results are doubtful; see the notes after them.", "structure": {"origin_choice": 2, "cell": {"a": 4.013, "b": 4.004, "c": 16.66}, "sites": [["Ca", "2a", 0.25, 0.25, 0.1525], ["Ca", "2b", 0.25, 0.75, 0.3507], ["Rh", "2a", 0.25, 0.25, 0.5042], ["Rh", "2a", 0.25, 0.25, 0.7849], ["Rh", "2b", 0.25, 0.75, 0.0044], ["P", "2a", 0.25, 0.25, 0.9207], ["P", "2b", 0.25, 0.75, 0.5783], ["P", "2b", 0.25, 0.75, 0.7135]], "relaxed_in": "r²SCAN", "starting_structure": "a calculated one from the Open Quantum Materials Database"}, "values": {"sites": {"Ca1": {"Vzz_1e21_V_per_m2": 1.09, "asymmetry": 0.08, "Vzz_axis": "along c", "isotope": "43Ca", "quadrupole_coupling_size_MHz": 1.07, "highest_NQR_line_MHz": 0.23}, "Ca2": {"Vzz_1e21_V_per_m2": 1.5, "asymmetry": 0.41, "Vzz_axis": "along b", "isotope": "43Ca", "quadrupole_coupling_size_MHz": 1.48, "highest_NQR_line_MHz": 0.312}, "Rh1": {"Vzz_1e21_V_per_m2": -3.38, "asymmetry": 0.38}, "Rh2": {"Vzz_1e21_V_per_m2": 13.0, "asymmetry": 0.35}, "Rh3": {"Vzz_1e21_V_per_m2": -1.47, "asymmetry": 0.41}, "P1": {"Vzz_1e21_V_per_m2": -3.49, "asymmetry": 0.29}, "P2": {"Vzz_1e21_V_per_m2": 2.72, "asymmetry": 0.88}, "P3": {"Vzz_1e21_V_per_m2": 6.94, "asymmetry": 0.14}}}, "ground_state": {"method": "r²SCAN", "program": "dft", "energy_above_hull_meV_per_atom": 10, "magnetic_order": "none"}, "notes_on_the_results": {"notes": ["At Rh1, Rh2, Rh3, P1, P2 and P3, a coarser mesh of k-points may change the gradient by up to a quarter, or by 0.04 × 10²¹ V/m² where it is small.", "Where the asymmetry is near 1, Vzz's sign and axis say little."]}, "run_times": {"this_property": ["r²SCAN single point with electric field gradients, 2 runs (16 atoms): 13 s (324 k-points) and 21 s (720 k-points) on 16 vCPUs (AMD EPYC)."]}}